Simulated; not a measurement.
{"formula": "Ta5GaAlSn", "space_group": "Fmmm", "property": "orbital make-up of the electronic states", "method": {"name": "r²SCAN, with Löwdin's projections of the states", "program": "our DFT code", "known_error": "In our tests on 61 crystals, our DFT code and VASP agreed within 0.05 eV on a centre and 1 point on a share nine times in ten, but another choice of orbitals often changes a share by 10 to 60% of itself, and typically moves a centre by 0.1 eV, or by 0.3 for an early metal's d and 0.7 for a metal's p."}, "notes": ["Our DFT code projects the states on free atoms' orbitals, made orthogonal by Löwdin's method, and our own script averages over energy, so counts and shares are approximate.", "A shell's centre is the mean energy of the middle 80% of its filled states, over all its element's atoms, and its marks are the means around their 10% and 90% points. Its count includes its share of the bonds, so a formally empty shell has one too.", "Energies are from the Fermi level, and states are counted down to −17 eV. A shell may have gaps between its marks, so its centre is a mean and needn't be a level. Weight in a distant band can pull a mark far out, and the centre too.", "Densities of states are of both spins, and are converged to about 5%, except beside narrow peaks and in dips. Those at the Fermi level are averaged over about 0.1 eV, so beside a steep edge they take in its tail.", "The rest of the states lies in shells that aren't named, such as most elements' outer s, or in no orbital, as between the atoms. Most metals' empty p shells aren't projected on, so their neighbours' counts and shares take in part of that weight.", "These states are calculated without spin–orbit coupling, which would split Sn 5p and Ta 5d.", "The remaining notes are on the crystal's structure and ground state.", "r²SCAN puts grey tin, the reference for Sn, about 0.1 eV per atom too far below white tin, the metal (against the real difference in Mehl et al., arXiv:2010.07168). So a metal's formation energy can be about 0.1 eV too high for each Sn atom, as our fit to measured intermetallics also finds, with a wide scatter. That changes its energy above the hull only where elemental Sn is a competing phase."], "values": {"filled_shells": {"Ta 5d": {"electrons_per_atom": 4.1, "centre_eV": -2.17, "lower_mark_eV": -5.3, "upper_mark_eV": -0.5}, "Ga 4s": {"electrons_per_atom": 1.1, "centre_eV": -7.35, "lower_mark_eV": -8.8, "upper_mark_eV": -3.9}, "Ga 4p": {"electrons_per_atom": 2.5, "centre_eV": -3.09, "lower_mark_eV": -6.0, "upper_mark_eV": -1.2}, "Al 3p": {"electrons_per_atom": 2.4, "centre_eV": -3.36, "lower_mark_eV": -7.0, "upper_mark_eV": -1.3}, "Sn 5s": {"electrons_per_atom": 1.2, "centre_eV": -8.67, "lower_mark_eV": -10.3, "upper_mark_eV": -4.6}, "Sn 5p": {"electrons_per_atom": 2.9, "centre_eV": -3.67, "lower_mark_eV": -6.3, "upper_mark_eV": -1.5}}, "states_at_the_fermi_level_per_eV_per_atom": 0.58, "mean_states_per_eV_per_atom_in_ranges_from_the_fermi_level": {"−1.5 to 0 eV": 0.71, "−0.3 to 0 eV": 0.55, "0 to 0.3 eV": 0.63, "0 to 1.5 eV": 0.51}, "shares_at_the_fermi_level_percent": {"Ta 5d": 84, "Ga 4p": 3, "Al 3p": 3, "Sn 5p": 3, "the rest": 6}, "states_at_the_fermi_level_per_eV_per_atom_of_its_element": {"Ta 5d": 0.78, "Ga 4s": 0.018, "Ga 4p": 0.16, "Al 3p": 0.14, "Sn 5s": 0.021, "Sn 5p": 0.13}}, "structure": {"cell": {"a": 5.167, "b": 14.589, "c": 14.82}, "sites": [["Ta", "8g", 0.2456, 0, 0], ["Ta", "16m", 0, 0.1052, 0.1704], ["Ta", "16m", 0, 0.1823, 0.3997], ["Ga", "8h", 0, 0.1643, 0], ["Al", "8f", 0.25, 0.25, 0.25], ["Sn", "8i", 0, 0, 0.3308]], "relaxed_in": "r²SCAN", "starting_structure": "a calculated one, made by putting other elements into a structure from the Materials Project or the Crystallography Open Database and relaxing it with the learned potential PET-OMat"}, "ground_state": {"method": "r²SCAN", "program": "our DFT code", "energy_above_hull_meV_per_atom": 23, "magnetic_order": "none"}, "notes_on_the_results": {"notes": ["Within 1.5 eV of the Fermi level the density of states, per eV and atom and averaged over about 0.1 eV, is highest (1.10) at −1.20 eV. Within 1.5 eV of the Fermi level it is lowest (0.30) at +0.55 eV."]}, "run_times": {"this_property": ["Our DFT code, r²SCAN single point with density of states (16 atoms, 8×8×8 k-mesh, 14×14×14 k-mesh for the density of states): 85 s on 16 vCPUs (AMD EPYC)."]}}